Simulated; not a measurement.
{"formula": "Li2Tl2PuSe4", "space_group": "C2/m", "property": "orbital make-up of the electronic states", "method": {"name": "r²SCAN+rVV10, with Löwdin's projections of the states", "program": "our DFT code", "known_error": "In our tests on 61 crystals, our DFT code and VASP agreed within 0.05 eV on a centre and 1 point on a share nine times in ten, but another choice of orbitals often changes a share by 10 to 60% of itself, and typically moves a centre by 0.1 eV, or by 0.3 for an early metal's d and 0.7 for a metal's p."}, "notes": ["Our DFT code projects the states on free atoms' orbitals, made orthogonal by Löwdin's method, and our own script averages over energy, so counts and shares are approximate.", "The remaining notes are on the crystal's structure and ground state.", "A partly filled 5f shell has several states in r²SCAN, and a calculation can end in one that is up to 0.1 eV per atom above the lowest, with another gap and another ranking of the magnetic orders.", "r²SCAN puts the filled 5f levels of plutonium too high and the empty ones too low, so the real gap may be much wider than r²SCAN's.", "r²SCAN+rVV10 can choose the wrong magnetic order, or give one to a crystal that really has none."], "caution": "The crystal's structure or ground state is in some doubt; see the notes after the results.", "values": {"filled_shells": null, "shares_of_the_band_edges_percent": null}, "structure": {"cell": {"a": 15.254, "b": 4.227, "c": 7.594, "beta": 111.04}, "sites": [["Li", "4i", 0.3175, 0, 0.0119], ["Tl", "4i", 0.1382, 0, 0.56], ["Pu", "2a", 0, 0, 0], ["Se", "4i", 0.1981, 0, 0.182], ["Se", "4i", 0.4856, 0, 0.2379]], "relaxed_in": "r²SCAN+rVV10", "starting_structure": "a calculated one from the Alexandria database"}, "ground_state": {"method": "r²SCAN+rVV10", "program": "our DFT code", "energy_above_hull_meV_per_atom": 28, "magnetic_order": "antiferromagnetic"}, "notes_on_the_results": {"notes": ["A run for this analysis departs from the ground state's: the gap between the same k-points is 0.56 eV in place of 0.39. So one of the two isn't converged, or they are in different states. For that reason its figures, which follow, don't count as the crystal's values. Filled states per atom, of the shells that this analysis covers, with their centre, and in brackets their mean energies around the 10% and the 90% mark: Tl 6s, 1.9 electrons at −4.23 eV (−5.39 to −0.72); Tl 6p, 0.9 electrons at −3.50 eV (−11.84 to −1.04); Pu 6d, 2.4 electrons at −3.98 eV (−12.01 to −1.15); Pu 5f, 5.1 electrons at −1.22 eV (−2.08 to −0.37); Se 4p, 4.6 electrons at −1.68 eV (−3.32 to −0.52). Energies are from the valence-band top, and states are counted down to −12 eV, or −17 for Tl 6s, Tl 6p, Pu 6d and Se 4p. A shell may have gaps between its marks, and a little weight in a distant band can pull either one far out. The d shell of Pu is wide enough to take in part of its neighbours' states, so its count can be too high. In reality the 5f states of Pu are much changed by spin–orbit coupling and by correlation, which are left out, so their figures are only a rough guide.", "A run for this analysis departs from the ground state's: the gap between the same k-points is 0.56 eV in place of 0.39. So one of the two isn't converged, or they are in different states. For that reason its figures, which follow, don't count as the crystal's values. States within 0.3 eV of the valence-band top: 54% Se 4p, 31% Pu 5f, 9% Tl 6s, 2% Tl 6p and 2% Pu 6d. The highest filled state itself is 50% Pu 5f, 38% Se 4p, 10% Tl 6s and 1% Tl 6p. States within 0.3 eV of the conduction-band bottom: 76% Pu 5f, 18% Se 4p, 2% Tl 6p, 1% Tl 6s and 1% Pu 6d. The lowest empty state itself is 84% Pu 5f, 10% Se 4p, 3% Tl 6p and 1% Pu 6d. The analysis covers only Tl 6s, Tl 6p, Pu 6d, Pu 5f and Se 4p, so any other shell, such as the s of Li and Pu, counts among the other orbitals, however large its part. In reality the 5f states of Pu are much changed by spin–orbit coupling and by correlation, which are left out, so their figures are only a rough guide.", "The remaining notes are on the crystal's structure and ground state.", "The ground state's moments on plutonium are the spins alone, without the orbital moments that spin–orbit coupling brings. The real moments on plutonium, and their order, may be quite different, or they may vanish.", "In its magnetic order, a distortion strains the crystal by up to 0.3%, which is averaged out in the structure that is given."]}, "run_times": {"this_property": ["Our DFT code, r²SCAN+rVV10 single point with density of states (18 atoms, 4×4×4 k-mesh, 448-point k-mesh for the density of states, spin-polarised): 11 min on 16 vCPUs (Intel Xeon).", "Our DFT code, r²SCAN+rVV10 single point with density of states (18 atoms, 180 k-points, 448-point k-mesh for the density of states, spin-polarised): 13 min on 32 vCPUs (Intel Xeon).", "Together these used 9.9 vCPU-hours."]}}